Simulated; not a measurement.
{"fragment": "Mo((CH3)3CN)2(N(CH3)2)2", "formula": "MoC12H30N4", "covered_by": "NH*, 16 in the cell, or 9.1 a nm²", "face": "Mo(110)", "about": "Part of a network of reactions for the thermal atomic layer deposition of Mo on itself. The slab was cut from the crystal at rev-vdW-DF2's lattice (a = 3.149 Å), and is 6.7 Å thick, with its lowest 50% of atoms held. In rev-vdW-DF2's tests of this slab with Cl, CO and an adatom, a finer k-mesh than the energies' moved an energy of adsorption by up to 0.03 eV (1.5%), a wider cell (where the site was the same) by 0.02 eV (0.8%), and more held layers by 0.02 eV (0.9%), where the percentages are of those energies' mean size. ", "method": "Plane-wave PAW DFT in our DFT code. rev-vdW-DF2 made the structures and vibrations, from starts that learned potentials proposed, and r²SCAN+rVV10, optB88-vdW and RPBE are single points on those structures. optB88-vdW is close kin to rev-vdW-DF2, so their agreement shows little. RPBE has no dispersion, so it binds large fragments too weakly, to the slab and to each other. A star marks what is adsorbed. Energies are electronic, with no zero-point energy unless they say so. PET-MAD ran with D3 dispersion. The slab is Mo100, with its lowest 50 atoms held, in a cell of 1.75 nm² by 30 Å, with a dipole correction. Its k-mesh is 2×2 shifted for structures and 3×3 for energies, which are extrapolated from a Gaussian smearing of 0.2 eV. Each energy had a search for lower electronic states. rev-vdW-DF2's also tested for a magnet, and the other methods have spin only where it found one. In a bond or a structure the slab's atoms are marked (s) and the layer's (l), and z is from the slab's highest atom under the layer alone. Atoms count as bonded within 1.22 times the sum of their covalent radii plus 0.1 Å, and hollows of different stacking aren't told apart. Wavenumbers are with the slab held still, so by the reduced mass the stretch of a bond to one of its atoms is too low, by up to about half where that atom is much the lighter. The layer is held still too, so the stretch of a heavy atom's bond to one of its light atoms can be several times too low. The layer's copies are spectators, and whatever the equation names is added to them. Every structure has that same count, which stay whole on the slab but are arranged anew, and its energy is taken against the layer alone, as its own search arranged it, which needn't be the lowest way. What is added can squeeze the spectators into the rest of a small cell, which can cost more than on a wide face at this coverage. Only a metal atom that is added, bare or in a complex, may bond to spectators, and not if one of its ligands is their like. Any other bond to one counts as another species, and so as another step. Whether such a layer would form, or last at a process's temperature, isn't tested here.", "the_layer_alone_in_rev-vdW-DF2": {"copies_by_their_bonds": {"N to 3 Mo": 11, "N to 4 Mo": 5}}, "known_errors": ["Against 9 binding energies of H, O and small molecules on Ru, Rh and Ir, derived from measurements, the mean absolute error was 0.33 eV (29% of the mean size) in rev-vdW-DF2, 0.49 (43%) in r²SCAN+rVV10, 0.33 (29%) in optB88-vdW and 0.29 (25%) in RPBE. In rev-vdW-DF2, all of them were too strong. RPBE's error is mostly that of NH₃ and two alkanes, which it binds too weakly or not at all. In rev-vdW-DF2, 7 differences between them of over 0.2 eV (0.61 on average) were 25% off, and 100% had the right sign. So rev-vdW-DF2 missed our pass mark (0.2 eV and 25%, with differences under 50% off and 85% right in sign). Trends between faces are barely tested. No measured case had a halogen, a precursor or a large ligand, or was on Mo or a compound.", "In all 26 whole reactions that were checked against tabulated enthalpies (of metal halides, carbonyls and RuO₄), all four methods put the way from the gaseous precursor to the film too far uphill, by a mean 1.6 to 1.9 eV a molecule (47% to 57% of the mean size). Their spread doesn't show this error, and how it's shared among the steps is unknown.", "That check is of clean faces. Among spectators only two values were checked, water's binding among O on Ru and CO's barrier to burning among O on Rh (with 0.44 of a layer, against the measured 0.5), and the mean absolute error was 0.18 eV (20% of the mean size) in rev-vdW-DF2, 0.33 (37%) in r²SCAN+rVV10, 0.18 (21%) in optB88-vdW and 0.27 (30%) in RPBE. These are too few for a pass.", "A lower arrangement may exist. A fragment that is no step's reactant has seldom had such a start.", "Of 161 random states and tops on covered faces, a search twice as long from another seed found one lower by over 0.1 eV for 29 (18%), by 1.12 eV at most, and only a higher one for 25. It found one for 1 of the 2 that had none.", "In 14 random cases with no spin in the narrower cells, VASP's r²SCAN+rVV10 gave the saddles' heights over their two ends within 0.008 eV of this program's on average (1.0% of their mean size), and 0.04 eV at worst."], "search": "The learned potential PET-MAD relaxed 56 starts, and then 32 changes to the lowest. The starts brought the free molecule down onto the layer or into a hole in it, or took its poses from the clean face, so a lower form may lie behind a barrier. Some were set aside, as it broke up (7 starts); two spectators came within bonding distance (3 starts). Another learned potential relaxed the lowest again. DFT relaxed 5 of the proposed structures.", "reaction": "Mo((CH3)3CN)2(N(CH3)2)2(g) → Mo((CH3)3CN)2(N(CH3)2)2*", "its_energy_eV": {"covered": {"rev-vdW-DF2": -1.04, "signs": "differ, but only by RPBE's"}, "clean": {"rev-vdW-DF2": -4.68, "r²SCAN+rVV10": -5.28, "optB88-vdW": -4.69, "RPBE": -0.43}}, "rise_from_the_clean_face_eV": {"rev-vdW-DF2": 3.64, "optB88-vdW": 3.32, "signs": "agree"}, "in_rev-vdW-DF2": {"bonded": "it lies clear of the slab", "bonded_on_the_clean_face": "Mo to 4 Mo; N to 1 Mo (×4)", "bonds_to_the_slab_Å": "none, and the nearest contact is 3.08 Å", "own_bonds_Å": {"C2–C6": 1.54, "C6–C7": 1.54, "C6–C11": 1.54, "Mo1–N15": 1.77, "C6–N15": 1.44, "C16–C20": 1.53, "C20–C21": 1.54, "C20–C25": 1.54, "Mo1–N29": 1.77, "C20–N29": 1.45, "Mo1–N34": 1.97, "C30–N34": 1.45, "N34–C35": 1.46, "Mo1–N43": 1.97, "C39–N43": 1.45, "N43–C44": 1.45}, "bader_charge_e": -0.09, "bader_charges_e": {"Mo1": 2.16, "C2": 0.03, "C6": 0.41, "C7": 0.03, "C11": 0.02, "N15": -1.11, "C16": 0.01, "C20": 0.39, "C21": 0.03, "C25": 0.01, "N29": -1.07, "C30": 0.33, "N34": -1.1, "C35": 0.32, "C39": 0.35, "N43": -1.09, "C44": 0.35}, "work_function_eV": {"the_layer_alone": 3.08, "with_it": 3.02}, "wavenumbers_cm-1": "22 24 32 37 45 48 51 59 61 66 73 77 83 96 103 128 143 162 185 196 206 213 227 229 232 236 249 266 279 282 284 285 293 311 320 331 336 347 361 367 370 455 494 508 525 559 564 571 599 791 794 891 894 896 904 932 937 952 965 1009 1010 1012 1016 1036 1039 1060 1065 1100 1108 1114 1130 1149 1154 1182 1189 1191 1195 1198 1228 1235 1240 1331 1334 1335 1338 1364 1368 1379 1385 1400 1408 1411 1415 1418 1422 1423 1425 1428 1428 1430 1431 1433 1436 1437 1440 1441 1442 1446 1455 1457 1461 2812 2830 2853 2857 2860 2868 2889 2898 2915 2918 2920 2928 2935 2936 2986 2988 2992 2994 2996 3000 3004 3007 3007 3008 3008 3010 3011 3017 3019 3050", "to_the_nearest_spectators_Å": ["H4–H(l) 2.07", "H13–H(l) 2.18", "H19–H(l) 2.29"]}, "notes": ["Mo((CH3)3CN)2(N(CH3)2)2* is bound differently on the clean face (Mo to 4 Mo; N to 1 Mo (×4)), so the two faces' values are of unlike states."], "doubts": ["Some of these results are doubtful; see the notes after them."], "notes_on_the_results": {"doubts": ["On PET-MAD 9 of 56 starts of Mo((CH3)3CN)2(N(CH3)2)2* broke up, so it may split where it reaches the slab, as most of those starts put it in a ready hole in the layer. Its state is only the lowest that stayed whole."]}, "run_times": ["a search for a fragment's layers with the learned potential PET-MAD (158 atoms): 1,638 s on 16 vCPUs (AMD EPYC).", "anneals by molecular dynamics, and relaxations with a learned potential, and not DFT (132 atoms): 91 s on one shared H100.", "relaxations with a learned potential, and not DFT, 2 runs (132 to 179 atoms): 2 to 3 s each on one shared H100.", "rev-vdW-DF2 relaxation of a slab in our DFT code, 9 runs (132 to 179 atoms): 108 to 2,060 s each on 16 vCPUs (AMD EPYC, Intel Xeon).", "rev-vdW-DF2 single point on a slab in our DFT code, with a search for lower electronic states, 3 runs (132 atoms): 90 to 400 s each on 16 vCPUs (AMD EPYC).", "a search for a fragment's poses with the learned potential PET-MAD (147 atoms): 1,526 s on 16 vCPUs (AMD EPYC).", "a search for a fragment's poses among spectators with the learned potential PET-MAD (179 atoms): 2,258 s on 16 vCPUs (AMD EPYC).", "a run of our DFT code that needed more memory, 4 runs (132 to 179 atoms): 184 to 625 s each on 16 vCPUs (AMD EPYC, Intel Xeon).", "rev-vdW-DF2 single point on a slab in our DFT code, with a search for lower electronic states, 4 runs (132 to 179 atoms): 439 to 808 s each on 32 vCPUs (AMD EPYC, Intel Xeon).", "r²SCAN+rVV10 single point on a slab in our DFT code, with a search for lower electronic states, 4 runs (132 to 179 atoms): 501 to 973 s each on 16 vCPUs (AMD EPYC, Intel Xeon).", "optB88-vdW single point on a slab in our DFT code, with a search for lower electronic states, 4 runs (132 to 179 atoms): 176 to 206 s each on 16 vCPUs (AMD EPYC, Intel Xeon).", "RPBE single point on a slab in our DFT code, with a search for lower electronic states, 4 runs (132 to 179 atoms): 118 to 542 s each on 16 vCPUs (AMD EPYC, Intel Xeon).", "rev-vdW-DF2 force constants of an adsorbate by finite differences in our DFT code, 8 runs (179 atoms): 1,843 to 3,207 s each on 16 vCPUs (AMD EPYC, Intel Xeon).", "rev-vdW-DF2 relaxation with a molecule's height held in our DFT code, with the learned potential PET-MAD choosing the steps (179 atoms): 3,730 s on 16 vCPUs (Intel Xeon)."]}